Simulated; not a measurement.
{"formula": "SmCuW2O8", "space_group": "P-1", "property": "electronic permittivity and Born charges", "method": {"name": "HSE06 perturbation theory, with the ions held, on the structure from r²SCAN", "program": "our DFT code", "known_error": "In our tests of HSE06 on 19 crystals without moments, the electronic permittivity was typically 2% from the measured one, and at worst 35% too low, but no tested crystal had 4f in the core."}, "notes": ["The indices and the reflectance, at normal incidence, hold well below the gap and above the vibrations, and the polarisability is by Clausius and Mossotti's relation. A single permittivity is a mean over directions, and the single index and the reflectance follow from the mean electronic permittivity. The principal indices are listed lowest first, and the birefringence is their spread.", "Tensors have x along a and y in the plane of a and b, and a Born tensor is that of the atom at its site's listed position, with a row for each direction of the field. An element's sites are numbered in the structure's order.", "The structure's stability wasn't tested in HSE06.", "The values leave out spin–orbit coupling.", "The remaining notes are on the crystal's structure and ground state.", "Sm is calculated as trivalent, with its 4f electrons held in the core, so their moment and levels are left out. Its PAW file is pslibrary's, regenerated with an added f projector that was set by agreement with VASP.", "r²SCAN binds monovalent Cu in oxides too weakly against divalent Cu and the metal, by about 0.1 eV for each Cu atom in our test against measurement. So it makes Cu₂O unstable against CuO and Cu, though the real one is stable. Sm's empty 4f level may really lie below the conduction band, and narrow the gap.", "r²SCAN puts Cu's and Ag's filled d levels too high, so such a compound's gap is typically 0.8 to 1.5 eV too narrow, and can close.", "The ground state's values with spin–orbit coupling are our DFT code's without it, plus the changes that VASP finds in r²SCAN, since our DFT code can't add it with our PAW files that hold 4f electrons in the core."], "caution": "Some of these results are doubtful; see the notes after them.", "values": {"electronic_permittivity": 4.34, "refractive_index": 2.08, "principal_refractive_indices": [1.987, 2.111, 2.149], "birefringence": 0.163, "reflectance_below_the_gap": 0.123, "electronic_polarisability_Å3_per_formula_unit": 19.6, "electronic_permittivity_tensor": [[4.6, -0.02, 0.11], [-0.02, 4.45, 0.04], [0.11, 0.04, 3.97]], "born_charges_e": [{"site": "Sm", "mean": 4.9, "tensor": [[4.81, 0.63, -0.14], [0.43, 4.72, 0], [0.6, -0.17, 5.18]]}, {"site": "Cu", "mean": 0.89, "tensor": [[0.93, -0.02, -0.1], [0.1, 1.18, 0.02], [-0.03, 0.04, 0.57]]}, {"site": "W1", "mean": 5.62, "tensor": [[5.5, -0.32, 0.04], [-0.02, 5.64, -0.1], [-0.35, 0.13, 5.74]]}, {"site": "W2", "mean": 5.48, "tensor": [[5.61, -0.31, 0.5], [-0.73, 5.93, 0.44], [0.26, 0.34, 4.89]]}, {"site": "O1", "mean": -1.87, "tensor": [[-3.14, -0.49, 0.79], [-0.17, -1.09, 0.27], [0.63, 0.4, -1.38]]}, {"site": "O2", "mean": -2.43, "tensor": [[-2.75, 0.04, 0.03], [0.24, -2.3, -1.32], [-0.14, -1.17, -2.23]]}, {"site": "O3", "mean": -2.3, "tensor": [[-1.93, -0.6, -0.35], [-0.76, -3.31, -1.04], [-0.7, -1.15, -1.67]]}, {"site": "O4", "mean": -1.95, "tensor": [[-1.0, -0.02, 0.56], [-0.27, -2.15, 1.42], [0.39, 0.94, -2.7]]}, {"site": "O5", "mean": -1.81, "tensor": [[-0.83, 0.02, 0.04], [0.11, -2.78, 1.19], [0.09, 1.34, -1.82]]}, {"site": "O6", "mean": -2.41, "tensor": [[-3.45, 0.99, -0.18], [1.23, -2.11, 0.63], [0.16, 0.57, -1.68]]}, {"site": "O7", "mean": -2.02, "tensor": [[-1.61, -0.47, -1.17], [-0.56, -1.68, -1.0], [-1.06, -0.9, -2.77]]}, {"site": "O8", "mean": -2.1, "tensor": [[-2.15, 0.54, 0], [0.39, -2.04, -0.51], [0.14, -0.38, -2.13]]}]}, "structure": {"cell": {"a": 7.164, "b": 7.343, "c": 7.465, "alpha": 115.18, "beta": 115.29, "gamma": 91.39}, "sites": [["Sm", "2i", 0.1775, 0.2827, 0.4528], ["Cu", "2i", 0.2258, 0.6869, -0.0324], ["W", "2i", 0.2714, 0.3006, 0.0327], ["W", "2i", 0.3526, 0.8965, 0.6998], ["O", "2i", 0.0565, 0.3118, 0.1004], ["O", "2i", 0.1446, 0.9909, 0.8019], ["O", "2i", 0.1771, 0.6393, 0.5521], ["O", "2i", 0.1918, 0.3638, 0.8074], ["O", "2i", 0.2851, 0.9864, 0.5033], ["O", "2i", 0.39, 0.1722, 0.263], ["O", "2i", 0.4672, 0.5352, 0.2639], ["O", "2i", 0.4832, 0.8269, 0.0138]], "relaxed_in": "r²SCAN", "starting_structure": "a measured one from the Crystallography Open Database"}, "ground_state": {"method": "r²SCAN", "program": "our DFT code", "energy_above_hull_meV_per_atom": 20, "magnetic_order_without_4f_moments": "none"}, "notes_on_the_results": {"notes": ["Where the gap without exact exchange is narrow or closed, as it is here, HSE06's electronic permittivity can be far off."]}, "run_times": {"this_property": ["Our DFT code, HSE06 single point (24 atoms, 3×3×3 k-mesh): 93 s on 16 vCPUs (AMD EPYC).", "Our DFT code, HSE06 DFPT permittivity and Born charges with their ground state (24 atoms, 3×3×3 k-mesh): 18 min on 32 vCPUs (Intel Xeon).", "Together these used 9.8 vCPU-hours."]}}